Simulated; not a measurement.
{"formula": "Ca3Au5Ga6", "space_group": "Pmmn", "property": "Mössbauer parameters", "of": {"nucleus": "197Au"}, "method": {"name": "r²SCAN", "program": "dft", "known_error": "Those of linear gold(I) were 11 to 38% too small, and those of square-planar gold(III) up to 1.9 mm/s off, most of all where the measured one is near zero."}, "notes": ["Spin–orbit coupling is left out, which can move the gradients at and beside Au. In our tests it moved some heavy elements' by next to nothing, and Bi's in Bi₂Se₃ by over half.", "Where the asymmetry is near 1, the signs and Vzz's axis say little.", "The line was fitted to shifts from −1.47 to +2.45 mm/s, so one outside that range may be further off."], "caution": "Some of these results are doubtful; see the notes after them.", "structure": {"origin_choice": 2, "cell": {"a": 4.351, "b": 12.932, "c": 9.704}, "sites": [["Ca", "2a", 0.25, 0.25, 0.2468], ["Ca", "4e", 0.25, 0.5552, 0.2523], ["Au", "2a", 0.25, 0.25, 0.7033], ["Au", "4e", 0.25, 0.1308, 0.9668], ["Au", "4e", 0.25, 0.5931, 0.6352], ["Ga", "2b", 0.25, 0.75, 0.0673], ["Ga", "2b", 0.25, 0.75, 0.4636], ["Ga", "4e", 0.25, 0.0972, 0.5157], ["Ga", "4e", 0.25, 0.5723, 0.9042]], "relaxed_in": "r²SCAN", "starting_structure": "a calculated one from the Alexandria database"}, "values": {"sites": {"Au1": {"isomer_shift_mm_per_s": null, "quadrupole_splitting_mm_per_s": null}, "Au2": {"isomer_shift_mm_per_s": null, "quadrupole_splitting_mm_per_s": -1.48, "Vzz_1e21_V_per_m2": -12.5, "asymmetry": 0.85, "Vzz_axis": "along a"}, "Au3": {"isomer_shift_mm_per_s": null, "quadrupole_splitting_mm_per_s": 1.1, "Vzz_1e21_V_per_m2": 10.2, "asymmetry": 0.29, "Vzz_axis": "towards a neighbouring Ga"}}}, "ground_state": {"method": "r²SCAN", "program": "dft", "energy_above_hull_meV_per_atom": 6, "magnetic_order": "none"}, "notes_on_the_results": {"notes": ["The parameters are for atoms at rest. Velocities are for the γ ray of 77.3 keV. The splitting has the sign of eQVzz, for the ground level's tabulated quadrupole moment Q of +547 mb (Stone, IAEA, INDC(NDS)-0833, 2021). A site's number counts its element's sites in the structure's order.", "At Au1 the isomer shift comes out as +2.87 mm/s.", "At Au1 the quadrupole splitting comes out as 0.44 mm/s in size. That isn't given as a value, since a coarser mesh of k-points changes it by 0.15 mm/s.", "At Au2 the isomer shift comes out as +3.86 mm/s.", "At Au2, a coarser mesh of k-points changes the quadrupole splitting by 0.12 mm/s.", "At Au3 the isomer shift comes out as +4.56 mm/s.", "At Au3, a coarser mesh of k-points changes the quadrupole splitting by 0.18 mm/s.", "By Löwdin's projections in the DFT code, Au2's d orbitals hold 9.57 electrons, and dxy + dx²−y² − (dxz + dyz)/2 − dz² is +0.04, with z along the axis of Vzz; Au3's d orbitals hold 9.56 electrons, and dxy + dx²−y² − (dxz + dyz)/2 − dz² is −0.02, with z along the axis of Vzz. These counts move charge from anions to cations, so they compare only between sites with like neighbours, and to about 0.03 electron. A positive imbalance makes Vzz more positive, but uneven p orbitals, which aren't counted, often outweigh it.", "The isomer shift is against a source in Pt, from the density at the nucleus by a straight line that is fitted to the measured shifts of 12 sites. It misses those by nearly a fifth of their range, so the shift isn't given as a value."]}, "run_times": {"this_property": ["r²SCAN single point with electric field gradients (28 atoms, 192 k-points): 2.9 min on 4 vCPUs (Intel Xeon).", "r²SCAN single point with electric field gradients on a coarser k-mesh as a check (28 atoms, 120 k-points): 73 s on 4 vCPUs (Intel Xeon).", "r²SCAN single point (28 atoms, 162 k-points): 70 s on 16 vCPUs (Intel Xeon).", "Together these used 35 vCPU-minutes."]}}